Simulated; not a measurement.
{"formula": "SrMgPtZn2", "space_group": "Imm2", "property": "optical response and colour of a metal", "method": {"name": "r²SCAN", "program": "dft", "known_error": "In our tests on 21 metals, its reflectance near 633 nm missed the measured one by 4 percentage points in the median, but by 19 to 28 in copper, TiN and AuAl₂, and in an earlier test by 38 in VN."}, "notes": ["The spectrum is that of independent particles, without local fields or spin–orbit coupling. The free electrons' damping isn't calculated, but taken as 0.1 eV. The transitions between bands are smeared by 0.1 eV, and their lifetimes, which would smooth peaks and dips, are left out.", "A reflectance is a flat surface's at normal incidence, and the colour is that of its mirror reflection in daylight. They and ε are means over polarisations. The film is free-standing and has that mean ε, and the sunlight is AM1.5G. The sphere is far smaller than the wavelength, and a value for a range is a mean over photon energy.", "The lowest plasmon is taken as the first energy at which ε₁ rises through zero with an ε₂ under 2, or under 5 if that zero is sharp. The strongest peak of energy loss can lie far higher. Over 8 eV ε₁ often grazes zero, so the plasmon can be many eV wide, and another zero could have counted. Its energy hasn't been tested against measurement."], "values": {"unscreened_plasma_energy_of_free_electrons_eV": 5.17, "least_unscreened_plasma_energy_over_polarisations_eV": 4.71, "polarisation_of_plasmon_and_onset": "along b", "lowest_plasmon_eV": 10.4, "interband_onset_eV": null, "reflectance_percent": {"450 nm": 57, "550 nm": 68, "633 nm": 73, "650 nm": 73}, "permittivity_at_633_nm": {"ε1": -13, "ε2": 11}, "interband_ε2": {"0.5 eV": 74, "0.75 eV": 80, "1 eV": 46, "1.25 eV": 27, "1.5 eV": 18, "2 eV": 11, "3 eV": 6.4, "5 eV": 3.4}, "plasmonic_quality_−ε1/ε2_at_633_nm": 1.2, "colour_CIELAB": {"L*": 86, "a*": 1, "b*": 9, "C*": 9}, "sunlight_absorbed_by_an_opaque_piece_percent": 28, "daylight_through_a_10_nm_film_percent": 38, "width_of_hyperbolic_range_eV": 0.0, "absorption_of_a_small_sphere_in_water_um2_per_um3": {"400 to 700 nm": 27, "700 to 1350 nm": 3.7}, "mean_interband_ε2_from_800_to_2500_nm": 50}, "structure": {"cell": {"a": 4.256, "b": 4.284, "c": 11.607}, "sites": [["Sr", "2a", 0, 0, 0], ["Mg", "2b", 0, 0.5, 0.2389], ["Pt", "2a", 0, 0, 0.6051], ["Zn", "2a", 0, 0, 0.3868], ["Zn", "2b", 0, 0.5, 0.7385]], "relaxed_in": "r²SCAN", "starting_structure": "a calculated one from the Alexandria database"}, "ground_state": {"method": "r²SCAN", "program": "dft", "energy_above_hull_meV_per_atom": 47, "magnetic_order": "none"}, "notes_on_the_results": {"notes": ["The free electrons' plasma energy is 5.17 eV (5.2 along a, 5.5 along b and 4.7 along c). The plasmon is given for light polarised along b, where the crystal conducts best. That polarisation's ε₁ first rises through zero at 7.09 eV, but with an ε₂ of 2.3 that is too damped to count as a plasmon. With such a loss a zero counts only if its width is under a fifth of its energy, and this one's width is 7.09 eV. The lowest zero that is sharp, or has little loss, is the plasmon at 10.40 eV.", "Up to 8 eV, the mean ε₂ of the transitions between bands has a local peak of 87 at 0.6 eV. For light polarised along b, the ε₂ of the transitions between bands is already over 1 at 0.3 eV, the lowest energy that is looked at, so no onset is given. A clear window, in which it stays under 1 just above the plasmon, is looked for only where the plasmon lies under 5 eV.", "At 633 nm, by axis, ε is −11 + 9.3i along a, −9.2 + 15i along b and −19 + 9.5i along c. Depending on the polarisation, it reflects 71% along a, 64% along b and 83% along c, a contrast of 19 points.", "The absorption of a small sphere of it in water has no strong, clear peak between 0.5 and 5 eV, but rises to 127 μm² per μm³ by 5 eV. The sphere's plasmon needs ε₁ near −3.5 and a small ε₂.", "From 6.94 eV to 7.78 eV, ε₁ is negative for one polarisation and positive for another, and that is the widest of several such stretches. But to count as hyperbolic it has to be larger in size than ε₂ in both, and no such range is 0.05 eV wide. Within that stretch it comes nearest at 7.12 eV, where ε is 0.25 + 2.4i along a, 0.01 + 2.3i along b and −0.72 + 1.7i along c."]}, "run_times": {"this_property": ["r²SCAN single point with independent-particle optics (5 atoms, 576 k-points, 74 bands, k·p interpolation between the k-points): 81 s on 4 vCPUs (AMD EPYC)."]}}